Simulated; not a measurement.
{"formula": "LiGaSe2", "space_group": "Pna2_1", "property": "formation and cohesive energy", "units": {"formation energy": "eV per atom", "cohesive energy": "eV per atom"}, "notes": ["The measured volume is a single paper's, mostly at room temperature, and other papers' can differ from it by 1 or 2%.", "These energies are for 0 K, without zero-point motion, and without spin–orbit coupling unless their method names it.", "The starting structure is a measured one from the Crystallography Open Database, with 16 atoms in the primitive cell.", "A method without structure_from relaxed the crystal itself. Its time sums all of its runs on this crystal, with any search of magnetic orders. A method with structure_from starts from that ground state, whose runs its time leaves out, and so does one with relaxed_again_from, which then relaxes the crystal by its own method. Runs on elements and free atoms, which many crystals share, are mostly left out too. Machines differ, so like runs' times can differ severalfold. K-points are counted before symmetry."], "calculated": {"the local density approximation": [{"method": "LDA", "program": "our DFT code", "notes": ["Its PAW files were made for PBE, and in tests two programs' LDA formation energies typically differed by 0.01 eV per atom, and by 0.02 in oxides."], "values": {"formation energy": -0.892}, "volume_above_measured_percent": -3.6, "vCPU_hours": 0.21, "longest_run": "Our DFT code, LDA single point (16 atoms, 36 k-points, spin-polarised): 44 s on 4 vCPUs (AMD EPYC)"}], "GGAs": [{"method": "AM05", "program": "VASP 6.6.1", "values": {"formation energy": -0.887}, "volume_above_measured_percent": 2.4}, {"method": "BLYP", "program": "our DFT code", "values": {"formation energy": -0.98}, "volume_above_measured_percent": 10.4, "vCPU_hours": 0.23, "longest_run": "Our DFT code, BLYP single point (16 atoms, 96 k-points): 46 s on 4 vCPUs (AMD EPYC)"}, {"method": "PBE", "program": "VASP 6.6.1", "values": {"formation energy": -0.913}, "volume_above_measured_percent": 5.1}, {"method": "PBE", "program": "our DFT code", "values": {"formation energy": -0.916}, "volume_above_measured_percent": 5.0, "vCPU_hours": 0.21, "longest_run": "Our DFT code, PBE single point (16 atoms, 36 k-points, spin-polarised): 45 s on 4 vCPUs (AMD EPYC)"}, {"method": "PBEsol", "program": "our DFT code", "values": {"formation energy": -0.883}, "volume_above_measured_percent": 0.5, "vCPU_hours": 0.2, "longest_run": "Our DFT code, PBEsol single point (16 atoms, 36 k-points, spin-polarised): 47 s on 4 vCPUs (AMD EPYC)"}, {"method": "PBEsol", "program": "VASP 6.6.1", "values": {"formation energy": -0.879}, "volume_above_measured_percent": 0.7}, {"method": "revPBE", "program": "our DFT code", "values": {"formation energy": -0.89}, "volume_above_measured_percent": 8.7, "vCPU_hours": 0.25, "longest_run": "Our DFT code, revPBE single point (16 atoms, 36 k-points, spin-polarised): 49 s on 4 vCPUs (AMD EPYC)"}, {"method": "RPBE", "program": "our DFT code", "values": {"formation energy": -0.886}, "volume_above_measured_percent": 9.6, "vCPU_hours": 0.23, "longest_run": "Our DFT code, RPBE single point (16 atoms, 36 k-points, spin-polarised): 49 s on 4 vCPUs (AMD EPYC)"}], "GGAs with dispersion forces": [{"method": "BEEF-vdW", "program": "VASP 6.6.1", "values": {"formation energy": -0.93}, "volume_above_measured_percent": 6.2}, {"method": "optB86b-vdW", "program": "VASP 6.6.1", "values": {"formation energy": -0.898}, "volume_above_measured_percent": 2.5}, {"method": "optB88-vdW", "program": "VASP 6.6.1", "values": {"formation energy": -0.935}, "volume_above_measured_percent": 3.6}, {"method": "PBE+D3", "program": "our DFT code", "values": {"formation energy": -0.904}, "volume_above_measured_percent": -0.6, "vCPU_hours": 0.22, "longest_run": "Our DFT code, PBE+D3 single point (16 atoms, 120 k-points): 52 s on 4 vCPUs (AMD EPYC)"}, {"method": "rev-vdW-DF2", "program": "VASP 6.6.1", "values": {"formation energy": -0.9}, "volume_above_measured_percent": 2.7}, {"method": "revPBE+D3", "program": "our DFT code", "values": {"formation energy": -0.898}, "volume_above_measured_percent": -2.6, "vCPU_hours": 0.26, "longest_run": "Our DFT code, revPBE+D3 single point (16 atoms, 120 k-points): 48 s on 4 vCPUs (AMD EPYC)"}, {"method": "rVV10", "program": "VASP 6.6.1", "values": {"formation energy": -0.891}, "volume_above_measured_percent": 5.0}, {"method": "vdW-DF-cx", "program": "VASP 6.6.1", "values": {"formation energy": -0.875}, "volume_above_measured_percent": 2.1}, {"method": "vdW-DF2", "program": "VASP 6.6.1", "values": {"formation energy": -0.957}, "volume_above_measured_percent": 11.1}, {"method": "vdW-DF3-opt2", "program": "VASP 6.6.1", "values": {"formation energy": -0.894}, "volume_above_measured_percent": 1.9}], "meta-GGAs": [{"method": "LAK", "program": "VASP 6.6.1", "values": {"formation energy": -1.066}, "volume_above_measured_percent": 5.6}, {"method": "MS2", "program": "VASP 6.6.1", "values": {"formation energy": -0.962}, "volume_above_measured_percent": 1.2}, {"method": "r²SCAN", "program": "our DFT code", "values": {"formation energy": -1.057, "cohesive energy": 3.42}, "volume_above_measured_percent": 2.0, "vCPU_hours": 0.25, "longest_run": "Our DFT code, r²SCAN single point (16 atoms, 36 k-points, spin-polarised): 62 s on 4 vCPUs (AMD EPYC)"}, {"method": "r²SCAN", "program": "VASP 6.6.1", "values": {"formation energy": -1.054, "cohesive energy": 3.42}, "volume_above_measured_percent": 2.1}, {"method": "r²SCAN+D3", "program": "our DFT code", "values": {"formation energy": -1.057}, "volume_above_measured_percent": -0.3, "vCPU_hours": 0.25, "longest_run": "Our DFT code, r²SCAN+D3 single point (16 atoms, 36 k-points, spin-polarised): 62 s on 4 vCPUs (AMD EPYC)"}, {"method": "r²SCAN+D4", "program": "our DFT code", "values": {"formation energy": -1.047}, "volume_above_measured_percent": 0.4, "vCPU_hours": 0.26, "longest_run": "Our DFT code, r²SCAN+D4 single point (16 atoms, 36 k-points, spin-polarised): 55 s on 4 vCPUs (AMD EPYC)"}, {"method": "r²SCAN+rVV10", "program": "our DFT code", "values": {"formation energy": -1.039, "cohesive energy": 3.55}, "volume_above_measured_percent": 0.3, "vCPU_hours": 0.15, "longest_run": "Our DFT code, r²SCAN+rVV10 single point (16 atoms, 36 k-points, spin-polarised): 38 s on 4 vCPUs (Intel Xeon 6975P-C)"}, {"method": "SCAN", "program": "VASP 6.6.1", "values": {"formation energy": -1.005}, "volume_above_measured_percent": 1.4}], "hybrid functionals": [{"method": "B3LYP", "program": "our DFT code", "values": {"formation energy": -1.103}, "volume_above_measured_percent": 6.4, "vCPU_hours": 1.0, "longest_run": "Our DFT code, B3LYP relaxation (16 atoms, 3×3×3 k-mesh, 5 steps): 80 s on 16 vCPUs (AMD EPYC)"}, {"method": "HSE06", "program": "our DFT code", "values": {"formation energy": -1.044}, "volume_above_measured_percent": 2.2, "vCPU_hours": 0.8, "longest_run": "Our DFT code, r²SCAN single point (16 atoms, 36 k-points, spin-polarised): 62 s on 4 vCPUs (AMD EPYC)"}, {"method": "HSE06", "program": "VASP 6.6.1", "values": {"formation energy": -1.042}, "volume_above_measured_percent": 2.3}, {"method": "HSE06+D3", "program": "our DFT code", "values": {"formation energy": -1.05}, "volume_above_measured_percent": -3.6, "vCPU_hours": 0.66, "longest_run": "Our DFT code, HSE06+D3 relaxation (16 atoms, 3×3×3 k-mesh, 5 steps): 55 s on 16 vCPUs (AMD EPYC)"}, {"method": "HSEsol", "program": "our DFT code", "values": {"formation energy": -1.039}, "volume_above_measured_percent": -0.7, "vCPU_hours": 1.7, "longest_run": "Our DFT code, HSEsol relaxation (16 atoms, 3×3×3 k-mesh, 3 steps): 3.5 min on 16 vCPUs (AMD EPYC)"}, {"method": "PBE0", "program": "our DFT code", "values": {"formation energy": -1.056}, "volume_above_measured_percent": 2.1, "vCPU_hours": 0.8, "longest_run": "Our DFT code, r²SCAN single point (16 atoms, 36 k-points, spin-polarised): 62 s on 4 vCPUs (AMD EPYC)"}, {"method": "r²SCAN0", "program": "our DFT code", "values": {"formation energy": -1.143}, "volume_above_measured_percent": 0.7, "vCPU_hours": 1.1, "longest_run": "Our DFT code, r²SCAN0 relaxation (16 atoms, 3×3×3 k-mesh, 5 steps): 89 s on 16 vCPUs (AMD EPYC)"}, {"method": "r²SCANh", "program": "our DFT code", "values": {"formation energy": -1.093}, "volume_above_measured_percent": 1.6, "vCPU_hours": 0.81, "longest_run": "Our DFT code, r²SCAN single point (16 atoms, 36 k-points, spin-polarised): 62 s on 4 vCPUs (AMD EPYC)"}]}, "without_a_value": [{"methods": ["r²SCAN in ABINIT"], "why": "It gave no result. The electrons did not reach self-consistency."}, {"methods": ["revTPSS in VASP"], "why": "Our set-up doesn't run it."}, {"methods": ["r²SCAN-L in VASP"], "why": "Our set-up doesn't run it."}, {"methods": ["OFR2 in VASP"], "why": "Our set-up doesn't run it."}]}